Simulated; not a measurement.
{"title": "On SrF₂(111), one Sr atom takes 1 NMe₂ in exchange for the surface's halide", "sort": "ligand exchange", "process": "A model of a step in thermal atomic layer etching. Materials and reagents are varied systematically, so this pair needn't be a known or workable etch.", "surface": "SrF₂(111). The reacting atom is one of the top Sr atoms, chosen for its low coordination. It starts with 7 F as neighbours, of which no F is terminal.", "notation": "Each energy is that of its equation's right side less the left, so it's negative where energy is released. What isn't in square brackets is a gas. NMe₂ is dimethylamide.", "series": [{"series": "On fluorides and fluorinated surfaces, a metal atom takes 1 NMe₂ in exchange for the surface's halide", "what_changes": "the surface", "here": "SrF₂(111)"}, {"series": "On the (111) face of a fluorite difluoride, a metal atom takes 1 NMe₂ in exchange for the surface's halide", "what_changes": "the compound", "here": "SrF₂"}, {"series": "On SrF₂(111), one Sr atom takes 1 of an anionic ligand in exchange for the surface's halide", "what_changes": "the ligand", "here": "NMe₂"}, {"series": "On SrF₂(111), one Sr atom takes one NMe₂ after another", "what_changes": "their number", "here": 1}], "method": {"slab": "The slab was cut from the crystal, at r²SCAN+rVV10's lattice, as a stoichiometric and nonpolar one whose ending the learned potential PET-MAD chose. Both its sides were relaxed in r²SCAN+rVV10 before its lowest atoms were held. For this record DFT relaxed all but the 18 held atoms of the slab's 81 (Sr₂₇F₅₄), in a periodic cell of 12.23 by 12.23 Å at 60° (1.29 nm²) that is 27.5 Å high.", "dft": "Plane-wave PAW DFT in our DFT code, with a cutoff of 570 eV (around which the plane waves fade out), the Γ point alone, Gaussian smearing of 0.02 eV and a dipole correction. Each gas is one molecule in a box, at the same cutoff. Structures were converged on r²SCAN+rVV10's own forces, to 0.03 eV/Å unless a doubt says otherwise, by our optimiser, in which a learned potential only chooses the next point. Each energy is then a single point with a search for lower electronic states, magnetic ones included. The values in HSE06-D3(BJ), rev-vdW-DF2, RPBE and ωB97M-V are such single points on r²SCAN+rVV10's structures, and not those methods' own minima or saddles. RPBE has no dispersion term, so can put a state that dispersion binds, as it does a large adsorbed molecule, far too high.", "search": "Each changed surface was searched with the potential PET-MAD-S 1.6, learned from r²SCAN without spin, with D3(BJ) added, in 144 to 480 relaxations from random starts, short hot dynamics, ligands placed anew and hops of anions. Only forms in which every ligand is whole and bonded to the reacting atom, and no other metal atom has moved by over 1.6 Å, were counted. Those counts include a deeper search, from new starts and with more moves of anions, for the surface without its Sr atom and 2 F. The vacancy was also searched without the limit on moves, which gained 0.1 eV at most. Molecules' shapes and spins were searched with the learned potential OrbMol-v2. DFT relaxed the lowest one or few of each, and its own lowest is given. A lower form may exist.", "crystal": "The bulk crystal is SrF₂ in the space group Fm-3m, relaxed in r²SCAN+rVV10, with a 6×6×6 mesh of k-points."}, "known_errors": ["This sort missed our check against the temperatures at which chlorosilanes and TiCl₄ begin to etch fluoride powders, which tests only an order. Over 17 cases, the energy of an atom's whole removal from one flat face in r²SCAN+rVV10 put 28 of 38 like pairs (74%) in the measured order, where the mark was 75% and chance gives 50%. Those cases rest on seven slabs, and no other ligand or sort of surface was tested.", "A search with twice the effort and another seed led DFT to a form of one of the changed surfaces over 0.1 eV lower in 11 of 46 repeated cases (by up to 1.33 eV). Those repeats were made without any deeper search. On halides, slabs with 1.5 to 2.1 times the atoms changed 12 cases' energies by 0.076 eV on average (2.1% of their mean size), and by at most 0.22. VASP, on the same structures and where it found the same total moments, changed 26 cases' energies by 0.035 eV on average (1.3% of their mean size), and by at most 0.18. A finer k-mesh changed 24 cases' energies by 0.007 eV on average (0.2% of their mean size), and by at most 0.08.", "With two or more ligands on the atom, one search alone can miss a far lower form. ", "Molecules and crystals passed our check of the changes between like cases, against measured or tabulated enthalpies, which include the vibrations that these energies lack. r²SCAN+rVV10's mean errors, with their shares of the enthalpies' mean size, were 0.17 eV (5%) for 19 sublimations of halides, 0.10 eV (9%) for 13 gaseous dimers and adducts, 0.31 eV (33%) for 9 gas reactions that each exchange two to four F for Cl (half of it from InF₃ alone) and 0.33 eV (35%) for 4 reactions that form gaseous acetylacetonates. In the first two groups its values mostly lie above the enthalpies. On r²SCAN+rVV10's structures the four shares were 4, 8, 50 and 52% in HSE06-D3(BJ); 11, 10, 39 and 46% in rev-vdW-DF2; 43, 42, 41 and 53% in RPBE; 4, 5, 35 and 24% in ωB97M-V.", "Energies are electronic ones, extrapolated to no smearing, with no zero-point, thermal or entropy terms and no spin–orbit coupling. They hold for this slab and coverage, and the slab's size wasn't varied for this case.", "These are differences between minima. No barrier was calculated, nor any decomposition of the ligands, and each gas is the one written molecule, though some would condense or form larger ones."], "values": [{"quantity": "energy to take up the last ligand from its acid", "definition": "[the starting surface] + HNMe₂ → [the surface with 1 NMe₂ on its Sr atom and 1 F fewer] + HF", "eV": {"r²SCAN+rVV10": 2.22, "HSE06-D3(BJ)": 2.09, "rev-vdW-DF2": 2.21, "RPBE": 2.64, "ωB97M-V": 2.22}, "agreement": "The 4 methods with dispersion agree on the sign, and span 0.13 eV, or 6% of r²SCAN+rVV10's value. RPBE, without dispersion, has the same sign as r²SCAN+rVV10."}, {"quantity": "energy for the atom to leave with its ligands", "definition": "[the surface with 1 NMe₂ on its Sr atom and 1 F fewer] → [the surface without its Sr atom and 2 F] + SrF(NMe₂)", "eV": {"r²SCAN+rVV10": 6.26, "HSE06-D3(BJ)": 6.19, "rev-vdW-DF2": 5.65, "RPBE": 4.1, "ωB97M-V": 6.36}, "agreement": "The 4 methods with dispersion agree on the sign, and span 0.71 eV, or 11% of r²SCAN+rVV10's value. RPBE, without dispersion, has the same sign as r²SCAN+rVV10."}, {"quantity": "energy for the atom to leave as its plain halide", "definition": "[the starting surface] → [the surface without its Sr atom and 2 F] + SrF₂", "eV": {"r²SCAN+rVV10": 6.8, "HSE06-D3(BJ)": 6.65, "rev-vdW-DF2": 6.22, "RPBE": 5.05, "ωB97M-V": 6.88}, "agreement": "The 4 methods with dispersion agree on the sign, and span 0.66 eV, or 10% of r²SCAN+rVV10's value. RPBE, without dispersion, has the same sign as r²SCAN+rVV10."}, {"quantity": "energy of the whole removal from this site", "definition": "[the starting surface] + HNMe₂ → [the surface without its Sr atom and 2 F] + SrF(NMe₂) + HF", "eV": {"r²SCAN+rVV10": 8.48, "HSE06-D3(BJ)": 8.28, "rev-vdW-DF2": 7.86, "RPBE": 6.74, "ωB97M-V": 8.58}, "agreement": "The 4 methods with dispersion agree on the sign, and span 0.72 eV, or 8% of r²SCAN+rVV10's value. RPBE, without dispersion, has the same sign as r²SCAN+rVV10."}, {"quantity": "energy of the whole removal from the bulk crystal", "definition": "[one Sr atom's share of the bulk crystal] + HNMe₂ → SrF(NMe₂) + HF", "eV": {"r²SCAN+rVV10": 6.32, "HSE06-D3(BJ)": 6.21, "rev-vdW-DF2": 5.84, "RPBE": 4.98, "ωB97M-V": 6.34}, "agreement": "The 4 methods with dispersion agree on the sign, and span 0.50 eV, or 8% of r²SCAN+rVV10's value. RPBE, without dispersion, has the same sign as r²SCAN+rVV10."}, {"quantity": "energy to take up the last ligand from another reagent", "definition": "[the starting surface] + Ga(NMe₂)₃ → [the surface with 1 NMe₂ on its Sr atom and 1 F fewer] + GaF(NMe₂)₂", "eV": {"r²SCAN+rVV10": 1.49, "HSE06-D3(BJ)": 1.41, "rev-vdW-DF2": 1.52, "RPBE": 1.73, "ωB97M-V": 1.52}, "agreement": "The 4 methods with dispersion agree on the sign, and span 0.11 eV, or 7% of r²SCAN+rVV10's value. RPBE, without dispersion, has the same sign as r²SCAN+rVV10."}, {"quantity": "energy of the whole removal from this site by that reagent", "definition": "[the starting surface] + Ga(NMe₂)₃ → [the surface without its Sr atom and 2 F] + SrF(NMe₂) + GaF(NMe₂)₂", "eV": {"r²SCAN+rVV10": 7.74, "HSE06-D3(BJ)": 7.6, "rev-vdW-DF2": 7.17, "RPBE": 5.83, "ωB97M-V": 7.88}, "agreement": "The 4 methods with dispersion agree on the sign, and span 0.71 eV, or 9% of r²SCAN+rVV10's value. RPBE, without dispersion, has the same sign as r²SCAN+rVV10."}], "states": {"about": "All of these are r²SCAN+rVV10's, unless a key names another method. An atom's number is its place in the cell, and a bonded neighbour is any atom within about 1.3 times the sum of the covalent radii. A slab's gap and edges are those of the whole thin slab at its k-points, surface states and underside included, so they aren't the material's own. Where a molecule has no bound empty level, its LUMO is a state of its box. The dipole is the whole cell's, and is positive where its positive end is on top. Numbers differ from state to state. Positions are those of the reacting atom, its ligands and their bonded neighbours, or of the atoms around a vacancy, with the vacuum along +z.", "each": [{"state": "the starting surface", "formula": "Sr₂₇F₅₄", "bonded_neighbours_Å": {"Sr21": "F45 2.47, F70 2.49, F71 2.49, F65 2.49, F43 2.50, F63 2.50, F44 2.50"}, "bonds_that_tie_it_to_the_surface_Å": {"Sr21": [2.47, 2.49, 2.49, 2.49, 2.5, 2.5, 2.5]}, "bader_charges_e": {"Sr21": 1.72}, "gap_eV": {"r²SCAN+rVV10": 7.2, "HSE06-D3(BJ)": 8.32}, "band_edges_from_the_vacuum_eV": {"r²SCAN+rVV10": {"highest_filled": -8.15, "lowest_empty": -0.95}, "HSE06-D3(BJ)": {"highest_filled": -9.22, "lowest_empty": -0.9}}, "dipole_e_Å": 0.0, "positions_Å": "Sr21 10.19 3.53 13.45; F43 10.19 1.17 12.61; F44 12.23 4.70 12.61; F45 10.19 3.53 10.98; F63 8.15 4.70 12.61; F65 12.23 2.35 14.26; F70 10.19 5.88 14.25; F71 8.15 2.35 14.26"}, {"state": "the surface with 1 NMe₂ on its Sr atom and 1 F fewer", "formula": "Sr₂₇C₂H₆NF₅₃", "other_starts_relaxed_by_dft_lie_higher_by_eV": [0.0, 0.0], "bonded_neighbours_Å": {"Sr21": "F69 2.48, F70 2.48, F63 2.50, F44 2.51, F43 2.51, F45 2.52, N81 2.61"}, "bonds_that_tie_it_to_the_surface_Å": {"Sr21": [2.48, 2.48, 2.5, 2.51, 2.51, 2.52]}, "ligands'_bonds_to_metal_atoms_Å": ["NMe₂: N81–Sr21 2.61, N81–Sr25 2.95, N81–Sr27 2.97, C82–Sr25 2.90, C83–Sr27 2.89, H84–Sr25 2.55, H87–Sr27 2.57"], "rise_from_its_starting_place_Å": 0.04, "bader_charges_e": {"Sr21": 1.69, "N81": -1.23, "sum over the ligands": -0.81}, "gap_eV": {"r²SCAN+rVV10": 3.22, "HSE06-D3(BJ)": 3.9}, "band_edges_from_the_vacuum_eV": {"r²SCAN+rVV10": {"highest_filled": -4.26, "lowest_empty": -1.04}, "HSE06-D3(BJ)": {"highest_filled": -4.89, "lowest_empty": -0.99}}, "dipole_e_Å": -0.09, "positions_Å": "Sr21 10.15 3.55 13.49; Sr25 14.29 3.53 13.45; Sr27 12.24 -0.03 13.45; F43 10.24 1.20 12.64; F44 12.23 4.65 12.64; F45 10.18 3.53 10.97; F63 8.12 4.72 12.60; F69 10.18 5.92 14.25; F70 8.12 2.34 14.25; N81 12.00 2.50 14.99; C82 12.70 3.42 15.87; C83 11.50 1.43 15.84; H84 12.88 4.39 15.39; H85 13.69 3.05 16.24; H86 12.14 3.66 16.79; H87 10.72 0.83 15.33; H88 11.01 1.80 16.76; H89 12.27 0.71 16.20"}, {"state": "HNMe₂", "formula": "C₂H₇N", "bonded_neighbours_Å": {"H1": "N2 1.01"}, "bader_charges_e": {"H1": 0.34, "N2": -1.03}}, {"state": "HF", "formula": "HF", "bonded_neighbours_Å": {"H1": "F2 0.92"}, "bader_charges_e": {"H1": 0.72, "F2": -0.72}}, {"state": "the surface without its Sr atom and 2 F", "formula": "Sr₂₆F₅₂", "other_starts_relaxed_by_dft_lie_higher_by_eV": [0.28, 0.48], "bonded_neighbours_Å": {"F62": "Sr20 2.35, Sr19 2.44, Sr18 2.46", "F42": "Sr26 2.36, Sr23 2.44, Sr8 2.46", "F43": "Sr21 2.41, Sr24 2.41, Sr9 2.51", "F44": "Sr9 2.38, Sr18 2.38, Sr8 2.38", "F68": "Sr19 2.34, Sr23 2.34", "Sr20": "F62 2.35, F50 2.39, F51 2.41, F69 2.43, F52 2.46, F65 2.49", "Sr26": "F42 2.36, F50 2.38, F53 2.41, F63 2.43, F56 2.46, F65 2.48", "Sr24": "F58 2.36, F61 2.40, F43 2.41, F67 2.44, F56 2.46, F64 2.47"}, "gap_eV": {"r²SCAN+rVV10": 5.98, "HSE06-D3(BJ)": 7.01}, "dipole_e_Å": 0.24, "positions_Å": "Sr20 8.00 7.05 13.36; Sr24 8.29 14.25 13.37; Sr26 6.03 10.44 13.36; F42 4.12 11.61 12.62; F43 6.28 15.40 12.67; F44 10.20 3.54 10.73; F62 8.04 4.81 12.62; F68 7.66 2.07 14.63"}, {"state": "SrF(NMe₂)", "formula": "SrC₂H₆NF", "bonded_neighbours_Å": {"Sr1": "F2 2.11, N3 2.28, C5 3.04"}, "bader_charges_e": {"Sr1": 1.61, "F2": -0.84, "N3": -1.27}, "homo_lumo_gap_eV": {"r²SCAN+rVV10": 2.38, "HSE06-D3(BJ)": 2.62}, "positions_Å": "Sr1 7.78 10.51 7.75; F2 6.48 11.49 9.09; N3 8.65 8.41 8.01; C4 8.67 7.28 8.90; C5 9.49 8.15 6.87; H6 9.68 7.04 9.28; H7 8.30 6.35 8.42; H8 8.03 7.46 9.77; H9 10.55 7.97 7.13; H10 9.50 9.01 6.17; H11 9.17 7.28 6.27"}, {"state": "SrF₂", "formula": "SrF₂", "bonded_neighbours_Å": {"Sr1": "F3 2.11, F2 2.11"}, "bader_charges_e": {"Sr1": 1.68, "F3": -0.84}}, {"state": "Ga(NMe₂)₃", "formula": "GaC₆H₁₈N₃", "bonded_neighbours_Å": {"Ga1": "N11 1.81, N20 1.81, N2 1.81"}, "bader_charges_e": {"Ga1": 1.65, "N20": -1.27}}, {"state": "GaF(NMe₂)₂", "formula": "GaC₄H₁₂N₂F", "bonded_neighbours_Å": {"Ga1": "F2 1.76, N3 1.79, N12 1.79"}, "bader_charges_e": {"Ga1": 1.75, "F2": -0.75, "N12": -1.28}}]}, "run_times": ["r²SCAN+rVV10 relaxation in our DFT code, with the learned potential PET-MAD choosing the steps, 10 runs (78 to 89 atoms): 25 to 123 s each on 16 vCPUs (AMD EPYC, Intel Xeon).", "r²SCAN+rVV10 single point in our DFT code, with a search for lower electronic states, 10 runs (78 to 89 atoms): 33 to 111 s each on 16 vCPUs (AMD EPYC, AMD EPYC 9755, Intel Xeon 6975P-C).", "search for low forms with the learned potential PET-MAD and D3(BJ), 5 runs (78 to 89 atoms): 1,191 to 2,594 s each on 16 vCPUs (AMD EPYC, Intel Xeon).", "search for low forms with the learned potential PET-MAD and D3(BJ) (81 atoms): 1,567 s on 32 vCPUs (AMD EPYC).", "rev-vdW-DF2 single point in our DFT code, with a search for lower electronic states, 4 runs (78 to 89 atoms): 29 to 70 s each on 16 vCPUs (AMD EPYC, AMD EPYC 9755).", "RPBE single point in our DFT code, with a search for lower electronic states, 4 runs (78 to 89 atoms): 20 to 46 s each on 16 vCPUs (AMD EPYC, Intel Xeon 6975P-C).", "HSE06-D3(BJ) single point in our DFT code, with a search for lower electronic states, 3 runs (78 to 81 atoms): 13 to 14 s each on one H200.", "ωB97M-V single point in our DFT code, with a search for lower electronic states, 2 runs (78 to 81 atoms): 20 to 23 s each on one H200.", "HSE06-D3(BJ) single point in our DFT code, with a search for lower electronic states (89 atoms): 14 s on one H100.", "ωB97M-V single point in our DFT code, with a search for lower electronic states, 2 runs (78 to 89 atoms): 22 to 31 s each on one H100.", "search for a molecule's low forms with the learned potential OrbMol-v2, 6 runs (2 to 28 atoms): 8 to 105 s each on 8 vCPUs (AMD EPYC, Intel Xeon).", "r²SCAN+rVV10 relaxation of a molecule in our DFT code, with the learned potential OrbMol-v2 choosing the steps, 6 runs (2 to 28 atoms): 12 to 59 s each on 16 vCPUs (AMD EPYC, Intel Xeon).", "r²SCAN+rVV10 single point of a molecule in our DFT code, with a search for lower electronic states, 4 runs (2 to 11 atoms): 29 to 78 s each on 8 vCPUs (AMD EPYC, AMD EPYC 9755).", "rev-vdW-DF2 single point of a molecule in our DFT code, with a search for lower electronic states, 4 runs (2 to 11 atoms): 18 to 52 s each on 8 vCPUs (AMD EPYC, AMD EPYC 9755).", "RPBE single point of a molecule in our DFT code, with a search for lower electronic states, 4 runs (2 to 11 atoms): 9 to 24 s each on 8 vCPUs (AMD EPYC, Intel Xeon).", "HSE06-D3(BJ) single point of a molecule in our DFT code, with a search for lower electronic states, 3 runs (2 to 10 atoms): 19 to 29 s each on 8 vCPUs (AMD EPYC).", "ωB97M-V single point of a molecule in our DFT code, with a search for lower electronic states, 3 runs (2 to 10 atoms): 66 to 83 s each on 8 vCPUs (AMD EPYC).", "HSE06-D3(BJ) single point of a molecule in our DFT code, with a search for lower electronic states (11 atoms): 59 s on 16 vCPUs (Intel Xeon 6975P-C).", "ωB97M-V single point of a molecule in our DFT code, with a search for lower electronic states (11 atoms): 158 s on 16 vCPUs (AMD EPYC 9755).", "r²SCAN+rVV10 single point of a molecule in our DFT code, with a search for lower electronic states, 2 runs (20 to 28 atoms): 36 to 44 s each on 16 vCPUs (AMD EPYC).", "rev-vdW-DF2 single point of a molecule in our DFT code, with a search for lower electronic states, 2 runs (20 to 28 atoms): 24 s each on 16 vCPUs (AMD EPYC).", "RPBE single point of a molecule in our DFT code, with a search for lower electronic states, 2 runs (20 to 28 atoms): 15 to 16 s each on 16 vCPUs (AMD EPYC).", "HSE06-D3(BJ) single point of a molecule in our DFT code, with a search for lower electronic states, 2 runs (20 to 28 atoms): 13 to 15 s each on one H200.", "ωB97M-V single point of a molecule in our DFT code, with a search for lower electronic states, 2 runs (20 to 28 atoms): 17 to 29 s each on one H200.", "r²SCAN+rVV10 single point of the bulk crystal in our DFT code, with a search for lower electronic states (3 atoms): 4 s on 16 vCPUs (AMD EPYC).", "rev-vdW-DF2 single point of the bulk crystal in our DFT code, with a search for lower electronic states (3 atoms): 4 s on 16 vCPUs (AMD EPYC).", "RPBE single point of the bulk crystal in our DFT code, with a search for lower electronic states (3 atoms): 3 s on 16 vCPUs (AMD EPYC).", "HSE06-D3(BJ) single point of the bulk crystal in our DFT code, with a search for lower electronic states (3 atoms): 30 s on 16 vCPUs (AMD EPYC).", "ωB97M-V single point of the bulk crystal in our DFT code, with a search for lower electronic states (3 atoms): 18 s on one H200."]}